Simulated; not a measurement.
{"material": "amorphous Ag₂₅Se₇₅", "nominal_atomic_percent": {"Ag": 25.0, "Se": 75.0}, "how_its_cells_were_made": "The learned potential PET-MAD-S 1.6 cooled 6 melts of about 100 atoms (starting temperature 700 to 800 K) at 5.5 to 6.2 K/ps, under 1 GPa and with its pressure corrected to DFT's, to 45% of their starting temperature, and then to 300 K in a few ps. VASP, in r²SCAN+rVV10 without spin, then relaxed each glass's atoms and volume at 0 K. The melts were cooled under a load, which was chosen to bring six trial glasses near their measured densities. So fast a quench leaves more disorder than a real glass has, and the composition may really crystallise or unmix.", "cell": "Number 2 of 6. One cell's values scatter about the glass's.", "atoms_in_the_cell": {"Ag": 26, "Se": 77}, "structure": {"method": "A learned potential's quench, last relaxed in r²SCAN+rVV10 by our DFT code.", "cubic_cell_side_angstrom": 13.645, "positions_angstrom": {"Ag": [[10.97, 12.46, 1.87], [10.77, 3.16, 8.2], [5.73, 0.45, 9.22], [7.93, 9.13, 6.88], [12.69, 6.13, 7.85], [0.37, 10.73, 9.44], [13.64, 3.37, 7.39], [3.5, 2.26, 12.25], [5.35, 7.75, 12.47], [2.77, 7.04, 2.46], [5.52, 6.34, 8.09], [8.1, 2.32, 11.67], [13.34, 10.13, 1.53], [6.37, 1.21, 0.95], [8.92, 10.19, 4.33], [1.36, 0.31, 7.15], [8.62, 1.02, 6.11], [7.75, 12.62, 11.26], [13.1, 7.98, 5.58], [5.64, 10.99, 10.21], [9.21, 7.23, 13.34], [9.28, 5.45, 9.34], [4.54, 11.05, 5.28], [2.87, 3.83, 5.01], [1.45, 2.67, 10.02], [7.07, 9.02, 2.42]], "Se": [[10.38, 8.11, 4.43], [3.89, 1.74, 1.29], [10.21, 0.03, 4.26], [2.16, 12.59, 11.13], [0.79, 0.23, 1.98], [6.82, 4.14, 13.28], [2.89, 0.52, 9.56], [12.65, 10.47, 11.59], [11.76, 4.93, 3.82], [9.34, 10.4, 1.62], [5.38, 6.65, 5.45], [7.08, 12.01, 4.17], [12.48, 10.93, 4.04], [7.43, 7.92, 9.33], [6.45, 5.48, 1.99], [3.32, 5.27, 9.06], [7.38, 5.98, 12.06], [6.04, 8.89, 4.94], [4.42, 0.18, 4.85], [12.92, 6.17, 1.97], [8.63, 0.51, 13.49], [10.34, 3.48, 10.95], [7.54, 2.35, 2.92], [10.61, 1.56, 0.8], [3.5, 3.84, 2.21], [7.95, 11.75, 7.01], [6.23, 2.98, 9.9], [13.03, 13.58, 9.88], [3.9, 12.0, 2.18], [5.58, 0.36, 12.16], [11.07, 11.88, 5.78], [5.72, 11.95, 7.82], [0.28, 8.98, 12.8], [5.17, 7.39, 1.4], [6.24, 11.89, 1.87], [2.8, 9.28, 12.98], [2.62, 5.12, 0.35], [7.26, 4.28, 8.08], [3.06, 6.38, 4.99], [13.14, 2.12, 2.72], [4.53, 4.3, 10.99], [0.97, 11.8, 4.37], [10.84, 8.7, 1.11], [2.19, 11.45, 7.78], [2.73, 3.37, 7.78], [10.99, 4.92, 12.74], [2.05, 10.16, 5.81], [12.52, 1.01, 7.83], [5.87, 1.56, 6.16], [8.85, 9.07, 11.38], [11.12, 7.3, 9.67], [0.82, 2.07, 12.44], [1.59, 8.19, 9.83], [10.05, 3.5, 5.66], [3.09, 9.8, 1.64], [10.03, 3.85, 1.01], [8.48, 6.57, 2.18], [12.28, 1.25, 4.71], [0.51, 4.02, 0.02], [10.53, 9.3, 8.54], [11.04, 13.51, 11.16], [0.37, 7.99, 2.96], [2.34, 1.31, 4.97], [1.71, 7.27, 7.72], [8.7, 1.34, 8.72], [5.18, 8.38, 9.91], [6.06, 3.24, 4.46], [12.45, 9.89, 7.36], [9.56, 12.82, 9.4], [0.61, 6.39, 11.29], [7.14, 10.23, 12.38], [13.42, 4.65, 10.04], [13.17, 12.55, 0.49], [4.22, 12.06, 12.31], [9.61, 7.06, 6.38], [8.38, 5.14, 5.59], [13.46, 5.23, 5.46]]}}, "density": {"method": "The volume that VASP's r²SCAN+rVV10 gave after the learned potential's quench.", "known_error": "It was about 4% under the measured density in 32 chalcogenide glasses and films.", "g_per_cm3": 5.81}, "thermal_conductivity": {"method": "Calculated by the harmonic theory of Allen and Feldman, in r²SCAN+rVV10 without spin, by our plane-wave PAW DFT code. That relaxed the cell's atoms again at its volume, to 0.003 eV/Å, and found its force constants by perturbation theory, at 420 eV and Γ. They were interpolated to 4×4×4 wavevectors. The long-ranged forces of the Born charges are left out in this cell, where the filled and empty levels at that k-point, which may be a defect's, lie within 0.5 eV, and the levels there are smeared by 0.05 eV. A mode's diffusivity sums its couplings to the others by the heat flux, and we gave that sum's delta function a Gaussian's standard deviation of 0.32 meV, which is four spacings of the lower half of the modes. The modes have Bose–Einstein statistics, and the structure is frozen at every temperature. Anharmonicity, the long free paths of sound waves, any electrons' heat and a film's interfaces are left out.", "known_error": "It usually reads low, and it failed its check on changes. For about 35 chalcogenide glasses and films at room temperature, it gave a median of about 0.75 of the measured value, and 0.6 to 1.15 for eight in ten. Most bulk selenides read about 0.7, as did Ge₂Sb₂Te₅, the best-measured film, while one laboratory's films and two Te-rich glasses mostly read high. It followed the changes among bulk Ge–Ga–Se glasses, but among like tellurides it did worse than assuming none. Other temperatures are unchecked, and many such glasses soften or crystallise below 600 K.", "at_300_k_w_per_m_k": 0.19, "along_x_y_and_z_at_300_k_w_per_m_k": [0.18, 0.195, 0.194], "by_temperature_w_per_m_k": {"100 K": 0.175, "150 K": 0.184, "200 K": 0.187, "250 K": 0.189, "300 K": 0.19, "400 K": 0.191, "500 K": 0.191, "600 K": 0.191}}, "run_times": ["r²SCAN+rVV10 relaxation, perturbation theory and Allen–Feldman sums in our DFT code (103 atoms): 3,789 s on 16 vCPUs (AMD EPYC)."]}